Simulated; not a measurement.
{"formula": "CaAgSb2", "space_group": "P4/nmm", "property": "plasma frequency and Fermi velocity", "method": {"name": "r²SCAN+rVV10", "program": "The DFT code and BoltzTraP2 26.3.1", "known_error": "In our tests on 28 metals, its plasma frequencies missed the measured ones by 13% in the median and were mostly too high, most of all in the magnets Fe and FeSn, at 1.7 and 2.6 times the measured."}, "notes": ["BoltzTraP2 interpolated the bands from 12028 irreducible k-points. The sums over the Fermi surface are at 300 K, without spin–orbit coupling. The plasma frequency is Drude's, unscreened. All electrons are taken to have one mean free path λ, which isn't calculated. Correlations that make electrons heavier are left out."], "structure": {"origin_choice": 2, "cell": {"a": 4.399, "c": 10.371}, "sites": [["Ca", "2c", 0.25, 0.25, 0.2556], ["Ag", "2a", 0.75, 0.25, 0], ["Sb", "2b", 0.75, 0.25, 0.5], ["Sb", "2c", 0.25, 0.25, 0.8279]], "relaxed_in": "r²SCAN+rVV10", "starting_structure": "a calculated one from the Alexandria database"}, "values": {"plasma_frequency_eV": 4.27, "rms_fermi_velocity_1e5_m_per_s": 5.92, "resistivity_times_mean_free_path_1e-16_ohm_m2": 17.3, "lowest_plasma_frequency_eV": 3.56, "highest_plasma_frequency_eV": 4.59, "resistivity_times_mean_free_path_along_best_axis_1e-16_ohm_m2": 15.7, "resistivity_times_mean_free_path_along_worst_axis_1e-16_ohm_m2": 22.0}, "ground_state": {"method": "r²SCAN+rVV10", "program": "dft", "energy_above_hull_meV_per_atom": 71, "magnetic_order": "none"}, "notes_on_the_results": {"notes": ["The plasma frequency is 4.59 eV in the ab plane and 3.56 along c, with a root mean square of 4.27. On their own k-mesh, these sums have 0.50 states per eV and atom at the Fermi level.", "The resistivity times λ is 15.7 × 10⁻¹⁶ Ω m² in the ab plane and 22.0 along c, with a harmonic mean of 17.3."]}, "run_times": {"this_property": ["r²SCAN+rVV10 single point with band energies (8 atoms, 256 k-points, bands at 50 k-points): 26 s on 4 vCPUs (AMD EPYC).", "r²SCAN+rVV10 single point with band energies, 20 runs (8 atoms, 256 k-points): from 10 s (bands at 252 k-points) to 44 s (bands at 1,650 k-points) on 16 vCPUs (AMD EPYC), summing to 8.3 min.", "BoltzTraP2, band interpolation and Boltzmann transport, 5 runs (8 atoms, 6 bands): from 5 s (50 irreducible k-points) to 29 s (1,650 irreducible k-points) on 4 vCPUs (Intel Xeon), summing to 57 s.", "BoltzTraP2, band interpolation and Boltzmann transport, 2 runs (8 atoms, 6 bands): 86 s (4,356 irreducible k-points) and 12 min (12,028 irreducible k-points) on 32 vCPUs (AMD EPYC).", "Together these used 9.7 vCPU-hours."]}}